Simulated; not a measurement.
{"formula": "La2ZnPdO6", "space_group": "P2_1/c", "property": "point defect", "of": {"defect": "La on Pd's site"}, "method": {"name": "r²SCAN supercell at one k-point, searched from several starting structures in PBEsol, corrected for its size, and set against HSE06's band edges", "program": "VASP 6.6.1, with our DFT code for the band edges and the permittivity, and pydefect 0.10.1 for the correction", "known_error": "This sort of defect wasn't checked systematically, but donors' levels deeper than 0.1 eV were 0.4 eV from measured ones on average, and anion vacancies' 0.6 eV, and localised holes were up to 0.8 eV too deep; formation energies were 0.5 eV off for Schottky and Frenkel pairs, nearly all in halides, and a like calculation of neutral oxygen vacancies was 0.8 eV off."}, "notes": ["Charges from +1 to −1 were calculated, in a supercell of 80 atoms whose images lie 11.2 Å apart. There, at one mean-value k-point, away from Γ, VASP relaxed ten defect structures with PBEsol, and then, with r²SCAN, the best at each charge that the defect held. A relaxation stops, often at its first step in the second functional, once it is predicted to gain under 4 meV more in the first or 8 meV in the second, and that gain is counted. One that runs out of steps may have up to 50 meV left. The size correction (after Kumagai and Oba) uses a static permittivity of 22 to 23 by axis.", "Where La has a partly filled d or f shell, its levels are less sure, since r²SCAN misplaces such a shell.", "The remaining notes are on the crystal's structure and ground state.", "The gap of an oxide of Zn, Cd, In or tetravalent Sn in r²SCAN is often half the real one."], "caution": "Some of these results are doubtful; see the notes after them.", "structure": {"cell": {"a": 5.583, "b": 5.652, "c": 9.673, "beta": 125.22}, "sites": [["La", "4e", 0.2594, 0.0451, 0.7496], ["Zn", "2a", 0, 0, 0], ["Pd", "2d", 0.5, 0, 0.5], ["O", "4e", 0.169, 0.0186, 0.253], ["O", "4e", 0.2573, 0.7064, 0.0448], ["O", "4e", 0.3409, 0.213, 0.0456]], "relaxed_in": "r²SCAN", "starting_structure": "a calculated one from the Alexandria database"}, "values": {"host_band_gap_eV": 2.94, "stable_charges": [1, 0, -1], "transition_levels": [{"charges": "+1/0", "above_valence_band_eV": null, "below_conduction_band_eV": null}, {"charges": "0/-1", "above_valence_band_eV": 0.63, "below_conduction_band_eV": 2.31, "kind": "hole localised at the defect"}], "formation_energy_with_fermi_level_at_valence_band_top_eV": {"+1": 4.03, "0": 4.25, "-1": 4.88}, "formation_energy_with_fermi_level_in_mid_gap_eV": 3.41, "growth_for_these_energies": {"chemical_potentials_from_elements_at_0_K_eV": {"La": -7.79, "Pd": -0.65}, "in_equilibrium_with": ["solid ZnO from the Materials Project", "solid La₂Pd₂O₅ from the Materials Project", "solid La₂O₃ from the Materials Project"]}, "unpaired_electrons": {"+1": 0, "0": 1, "-1": 0}}, "ground_state": {"method": "r²SCAN", "program": "our DFT code", "energy_above_hull_meV_per_atom": 0, "magnetic_order": "none"}, "notes_on_the_results": {"notes": ["Aligned by the mean electrostatic potential, HSE06's valence-band top lies 0.97 eV below r²SCAN's, and its conduction-band bottom 0.30 eV above r²SCAN's, whose gap is 1.67 eV with the supercell's settings. Unless it is said below, a deep level stays put while those edges move, so its depth changes by that edge's shift.", "The level (+1/0) isn't settled, since if the localised hole comes out too deep, it comes out too near the valence band. The crossing (+1/−1) doesn't depend on that, and lies 0.42 eV above the valence-band top. At the level (0/−1) the hole is localised on a pair of O that were 2.81 Å apart. Its energy is taken from the orbital that it empties, in the distorted cell with that orbital filled, since r²SCAN would spread it out, and moves with the valence-band top from r²SCAN to HSE06. In our tests holes that spread this far over their neighbours came out 0.2 to 0.3 eV too deep in a cell of the usual size.", "At a charge of −1, it has 6 O at 2.28 Å, where Pd had 6 O at 2.01 Å. At a charge of +1, it has 6 O at 2.20 to 2.41 Å, where Pd had 6 O at 2.01 Å, and lies 0.3 Å off the site, and one O atom has moved 1.2 Å off its site, and two O have formed a bond of 1.51 Å. At a charge of 0 the defect has the localised hole. It is shared by two O, which close from 2.81 to 2.57 Å and hold 30% and 21% of its orbital.", "By these energies the crystal can't form from O₂ at 1000 K and 1 bar (−1.10 eV for O), so the growth that needs the least of that gas is taken, whether or not it is the best.", "The following capture's numbers are only for information, and aren't settled, since the carrier is loosely trapped, and in GaN such a one's emission came out 0.8 eV too low. At a charge of 0 the defect can capture an electron from the conduction-band bottom, which frees 2.31 eV. The atoms then move, by 2.9 amu^½ Å in mass-weighted distance, and give 0.53 eV to phonons, so the emission peaks at 1.78 eV. Of that relaxation, 0.22 eV is the correction for the cell's size, mostly for the ions' polarisation beyond it. The motion and its forces are only those within the cell. By the forces that set off that motion, the phonons' mean energy is 43 meV, and so the Huang–Rhys factor is 12. That makes the band 0.36 eV wide at half its height in the cold, and 0.43 eV at 300 K. The two states' parabolas cross 1.5 eV up, which is the classical barrier to capture without light. Any error in HSE06's gap passes into these energies.", "By this method a hole also traps itself in the perfect crystal, by perhaps 0.15 eV, so no more than the rest of its depth binds it to the defect.", "These numbers aren't settled, and are only for information. Counted from the valence-band top, the runs put the level (+1/0) at 0.22 eV.", "The charge 0 is stable by only 0.20 eV, which is within this method's error, so it may not be stable at all. This La has no valence electron left to give once the defect's charge is −1, so at +1 the further holes are on the host's atoms. Only the nearest neighbours are listed, so longer bonds may be left out. In such a compound of Pd, HSE06's gap may be too wide as well as too narrow, and the levels' depths err with it. The edges' error also passes into the formation energies of charged states, and of those with a shallow or localised carrier."]}, "run_times": {"this_property": ["Our DFT code, r²SCAN single point (20 atoms, 36 k-points): 16 s on 4 vCPUs (Intel Xeon).", "Our DFT code, HSE06 single point (20 atoms, 32 k-points): 1.9 min on 16 vCPUs (Intel Xeon).", "Our DFT code, r²SCAN single point with band energies (20 atoms, 72 k-points, bands at 4 k-points): 24 s on 4 vCPUs (Intel Xeon).", "Our DFT code, r²SCAN DFPT Γ-point phonons, permittivity and Born charges with their ground state (20 atoms, 75 k-points, further k-points of its own for the field's response): 82 s on 16 vCPUs (Intel Xeon).", "pydefect, finite-size charge corrections, 14 runs: 1 to 3 s each on 4 vCPUs (AMD EPYC), summing to 30 s.", "Its runs, timed or not, include those on the perfect crystal, and any on an element, but not those behind its hull of competing phases."]}}